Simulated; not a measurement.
{"formula": "BaPd(SO4)2", "space_group": "C2/m", "property": "point defect", "of": {"defect": "La on Ba's site"}, "method": {"name": "HSE06 supercell at one k-point, with the atoms held where r²SCAN left them after a search in PBEsol, and corrected for its size", "program": "VASP 6.6.1, with our DFT code for the band gap and the permittivities, and pydefect 0.10.1 for the correction"}, "notes": ["Charges from +1 to −1 were calculated, in a supercell of 48 atoms whose images lie 9.6 Å apart. There, at one mean-value k-point, away from Γ, VASP relaxed eleven defect structures with PBEsol, and then, with r²SCAN, the best at each charge that the defect held. A relaxation stops, often at its first step in the second functional, once it is predicted to gain under 4 meV more in the first or 8 meV in the second, and that gain is counted. One that runs out of steps may have up to 50 meV left. The size correction (after Kumagai and Oba) uses a static permittivity of 4.9 to 8.3 by axis.", "Only the nearest neighbours are listed, so longer bonds may be left out.", "In such a compound of Pd, HSE06's gap may be too wide as well as too narrow, and the levels' depths err with it.", "The remaining notes are on the crystal's structure and ground state.", "In our tests on compounds of Rh, Ir, Pd, Pt or Au with oxygen or a halogen, the gap in r²SCAN was typically 30 to 50% narrower than HSE06's, which may itself be too wide."], "caution": "Some of these results are doubtful; see the notes after them.", "structure": {"cell": {"a": 10.408, "b": 5.069, "c": 8.14, "beta": 118.7}, "sites": [["Ba", "2a", 0, 0, 0], ["Pd", "2c", 0, 0, 0.5], ["S", "4i", 0.406, 0, 0.232], ["O", "4i", 0.285, 0, 0.2724], ["O", "4i", 0.3637, 0, 0.0317], ["O", "8j", 0.0027, 0.2606, 0.314]], "relaxed_in": "r²SCAN", "starting_structure": "a calculated one from the Alexandria database"}, "values": {"host_band_gap_eV": 3.33, "stable_charges": [1, 0], "transition_levels": [{"charges": "+1/0", "above_valence_band_eV": 1.99, "below_conduction_band_eV": 1.33}]}, "ground_state": {"method": "r²SCAN", "program": "our DFT code", "energy_above_hull_meV_per_atom": 25, "magnetic_order": "none"}, "notes_on_the_results": {"notes": ["VASP then ran HSE06 on two of the defect's structures and on the perfect cell, with the atoms held. Those are the states that were stable in r²SCAN or might become so, with any other spin that lay lowest in PBEsol but that neither of the two could hold, and the hybrid hasn't tested any other charge. The valence-band top is the perfect cell's highest level, moved by r²SCAN's step from its k-point to the true top, and the gap of 3.3 eV is HSE06's by our DFT code.", "As the Fermi level rises through the gap, the defect's charge goes from +1 to 0. (+1/0) lies 1.99 eV above the valence-band top and 1.33 eV below the conduction-band bottom. No negative state was found to be stable in the gap.", "Counting from the valence-band top, the study from r²SCAN's energies, in the same gap, has (+1/0) at 2.08 eV.", "At a charge of +1, it has 10 O at 2.48 to 2.91 Å, where Ba had 10 O at 2.72 to 2.98 Å. At a charge of 0, with one unpaired electron and 87% of the atoms' spin on one Pd, it has 10 O at 2.54 to 2.96 Å, where Ba had 10 O at 2.72 to 2.98 Å.", "Where La has a partly filled d or f shell, its levels are less sure, since its structures and spins come from semilocal functionals, and a hybrid too can misplace such a shell. At a charge of −1 the extra electrons spread widely from each of the search's usual starting structures that settled in PBEsol, whose conduction band lies too low. So four distorted starting structures were relaxed again at a k-point where that band lies 0.09 eV higher. The lowest structure that kept those electrons localised gave no such state back at the usual k-point, with its atoms held. A DX centre isn't ruled out."], "on_the_method": {"known_error": "Twenty donors' levels were 0.13 eV from measured ones on average, but the eight deeper than 0.1 eV were 0.3 off and the worst 1.2."}}, "run_times": {"this_property": ["Our DFT code, r²SCAN single point (12 atoms, 60 k-points): 12 s on 4 vCPUs (Intel Xeon).", "Our DFT code, HSE06 single point with band energies (12 atoms, 60 k-points, bands at 2 k-points): 52 s on 16 vCPUs (Intel Xeon).", "Our DFT code, r²SCAN single point with band energies (12 atoms, 100 k-points, bands at 4 k-points): 12 s on 4 vCPUs (Intel Xeon).", "Our DFT code, r²SCAN DFPT Γ-point phonons, permittivity and Born charges with their ground state (12 atoms, 100 k-points, further k-points of its own for the field's response): 56 s on 16 vCPUs (Intel Xeon).", "pydefect, finite-size charge corrections, 12 runs: 2 to 3 s each on 4 vCPUs (AMD EPYC), summing to 30 s.", "Its runs, timed or not, include those on the perfect crystal, and the semilocal search for the defect's structures."]}}